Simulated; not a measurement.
{"formula": "AgPS", "space_group": "Pnma", "property": "point defect", "of": {"defect": "Br on S's site"}, "method": {"name": "DD-RSH-CAM supercell at one k-point, with the atoms held where r²SCAN left them after a search in PBEsol, and corrected for its size", "program": "VASP 6.6.1, with our DFT code for the band gap and the permittivities, and pydefect 0.10.1 for the correction", "known_error": "Seventeen donors' levels were 0.19 eV from measured ones on average, but the six deeper than 0.1 eV were 0.4 off and the worst 1.7."}, "notes": ["Those differ slightly, which adds to the error of any difference between the runs, and can by itself fail a check.", "Only the nearest neighbours are listed, so longer bonds may be left out.", "The remaining notes are on the crystal's structure and ground state.", "r²SCAN puts Cu's and Ag's filled d levels too high, so such a compound's gap is typically 0.6 to 1.1 eV too narrow, and can close."], "caution": "Some of these results are doubtful; see the notes after them.", "structure": {"cell": {"a": 11.992, "b": 3.541, "c": 5.878}, "sites": [["Ag", "4c", 0.1468, 0.25, 0.0913], ["P", "4c", 0.0013, 0.25, 0.3739], ["S", "4c", 0.3428, 0.25, 0.2666]], "relaxed_in": "r²SCAN", "starting_structure": "a calculated one from the Alexandria database"}, "values": {"host_band_gap_eV": 0.99, "stable_charges": [1, 0, -1], "transition_levels": [{"charges": "+1/0", "above_valence_band_eV": 0.56, "below_conduction_band_eV": 0.43}, {"charges": "0/-1", "above_valence_band_eV": 0.7, "below_conduction_band_eV": 0.3}]}, "ground_state": {"method": "r²SCAN", "program": "our DFT code", "energy_above_hull_meV_per_atom": 35, "magnetic_order": "none"}, "notes_on_the_results": {"notes": ["Charges from +1 to −1 were calculated, in a supercell of 72 atoms whose images lie 11.8 Å apart. There, at one mean-value k-point, away from Γ, VASP relaxed twelve defect structures with PBEsol, and then, with r²SCAN, the best at each charge that the defect held. A relaxation stops, often at its first step in the second functional, once it is predicted to gain under 4 meV more in the first or 8 meV in the second, and that gain is counted. One that runs out of steps may have up to 50 meV left. The size correction (after Kumagai and Oba) uses a static permittivity of 9.6 to 10.6 by axis, from our DFT code's perturbation theory with r²SCAN. That functional gives this crystal a direct gap of only 0.49 eV, so the permittivity is a rough one, from a coarse k-mesh that avoids the points of high symmetry.", "VASP then ran DD-RSH-CAM on three of the defect's structures and on the perfect cell, with the atoms held. Those are the states that were stable in r²SCAN or might become so, and the hybrid hasn't tested any other charge. The valence-band top is the perfect cell's highest level, moved by r²SCAN's step from its k-point to the true top, and the gap of 1.0 eV is DD-RSH-CAM's by our DFT code. DD-RSH-CAM's share of exact exchange falls from 100% at short range to 11% at long range, which is the inverse of the crystal's electronic permittivity, and is half way between at 0.4 Å.", "As the Fermi level rises through the gap, the defect's charge goes from +1 to 0, then −1. (+1/0) lies 0.56 eV above the valence-band top and 0.43 eV below the conduction-band bottom. (0/−1) lies 0.70 eV above the valence-band top and 0.30 eV below the conduction-band bottom.", "Counting from the valence-band top, the study from r²SCAN's energies, in HSE06's gap of 0.9 eV, has (+1/0) at 0.41 eV; (0/−1) at 0.60 eV. That puts (+1/0) 0.48 eV and (0/−1) 0.29 eV below HSE06's conduction-band bottom.", "At a charge of +1, it has 1 P at 2.30 Å, where S had 1 P at 2.07 Å. At a charge of 0, with one unpaired electron and 74% of the atoms' spin on one P and one Br, it has 3 Ag at 2.69 to 2.80 Å and 1 P at 2.84 Å, where S had 1 P at 2.07 Å and 3 Ag at 2.57 to 2.61 Å, and lies 0.4 Å off the site. At a charge of −1, it has 3 Ag at 2.68 to 2.72 Å and 1 P at 3.19 Å, where S had 1 P at 2.07 Å and 3 Ag at 2.57 to 2.61 Å (of which 1 P is now 3.28 Å away), and lies 1.2 Å off the site.", "The charge 0 is stable by only 0.07 eV, which is within this method's error, so it may not be stable at all."]}, "run_times": {"this_property": ["Our DFT code, r²SCAN DFPT permittivity and Born charges with their ground state (12 atoms, 160 k-points, further k-points of its own for the field's response): 6 s on one H100 GPU.", "Our DFT code, RPA@r²SCAN dielectric matrix at one q-point with its ground state (12 atoms, 4 k-points, 1,041 empty bands, 150 eV screening cutoff): 26 s on 16 vCPUs (AMD EPYC).", "Our DFT code, DD-RSH-CAM single point, 2 runs (12 atoms, 64 k-points): 65 to 88 s each on 16 vCPUs (AMD EPYC).", "Our DFT code, DD-RSH-CAM's screened stand-in single point with band energies (12 atoms, 64 k-points, bands at 1 k-point): 98 s on 16 vCPUs (AMD EPYC).", "Our DFT code, r²SCAN single point (12 atoms, 48 k-points): 8 s on 4 vCPUs (AMD EPYC).", "Our DFT code, HSE06 single point with band energies (12 atoms, 64 k-points, bands at 1 k-point): 65 s on 16 vCPUs (AMD EPYC).", "Our DFT code, HSE06 single point (12 atoms, 64 k-points): 46 s on 16 vCPUs (AMD EPYC).", "Our DFT code, r²SCAN single point with band energies (12 atoms, 120 k-points, bands at 4 k-points): 10 s on 4 vCPUs (AMD EPYC).", "Our DFT code, r²SCAN DFPT permittivity and Born charges with their ground state (12 atoms, 30 k-points): 1.8 min on 16 vCPUs (AMD EPYC).", "Our DFT code, r²SCAN DFPT Γ-point phonons with their ground state (12 atoms, 30 k-points): 6.3 min on 16 vCPUs (AMD EPYC).", "pydefect, finite-size charge corrections, 13 runs: 2 to 3 s each on 4 vCPUs (AMD EPYC), summing to 37 s.", "Its runs, timed or not, include those on the perfect crystal, and the semilocal search for the defect's structures."]}}